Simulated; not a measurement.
{"formula": "BaCr4Sb2O12", "space_group": "I4/m", "property": "magnetic ground state among collinear orders", "method": {"name": "r²SCAN+U (U = 1 eV on Cr)", "program": "dft", "known_error": "On oxides and halides with a U in our tests, it told rightly whether a magnet has a net moment or is an antiferromagnet in 158 of 184, missed measured ordered moments by 0.3 μB on average, and gave an order to 10 of 11 that really have none. Its competing phases and elements may have used any of our builds. Put on one zero, their energies agreed within 0.13 meV per atom in nine of ten, but about one magnetic run in fifty ended in another state."}, "notes": ["The moments are spins alone, and a site's is that within a sphere whose radius is about 0.4 of its atom's shortest bond.", "The values with spin–orbit coupling rest on a further run, with no atom moved and the spins started along c. All the others leave it out.", "In our tests on oxides, the gap in r²SCAN with a U missed measured ones by 0.5 eV on average, and was about as often too wide as too narrow."], "caution": "Some of these results are doubtful; see the notes after them.", "structure": {"cell": {"a": 10.101, "c": 9.059}, "sites": [["Ba", "4e", 0, 0, 0.2191], ["Cr", "16i", 0.1506, 0.3322, 0.1654], ["Sb", "8h", 0.1643, 0.6482, 0], ["O", "8h", 0.1528, 0.1969, 0], ["O", "8h", 0.1608, 0.4562, 0], ["O", "16i", 0.0424, 0.6681, 0.1682], ["O", "16i", 0.1529, 0.2014, 0.3345]], "relaxed_in": "r²SCAN+U (U = 1 eV on Cr)", "starting_structure": "a guess, made by putting other elements into another crystal's structure, and relaxing or resizing it with learned potentials"}, "values": {"magnetic_order": "antiferromagnetic", "kind_of_order_is_decided_in_this_method": true, "net_moment_μB_per_formula_unit": 0.0, "site_moments_μB": {"Cr": [2.39, -2.39]}, "with_spin_orbit": {"sizes_of_spin_moments_μB": {"Cr": 2.39}}, "without_it_on_the_same_k_points": {"sizes_of_spin_moments_μB": {"Cr": 2.39}}, "list_of_orders": [{"order": "the ground state's order (spins opposed in half of the Cr–Cr pairs at 3.02 Å, all at 3.56 Å and all at 5.21 Å)", "energy_meV_per_magnetic_atom": -9.0}, {"order": "spins opposed in none of the Cr–Cr pairs at 3.02 Å, all at 3.56 Å and all at 5.21 Å", "energy_meV_per_magnetic_atom": -6.9}, {"order": "spins opposed in half of the Cr–Cr pairs at 3.02 Å, half at 3.56 Å and half at 5.21 Å", "energy_meV_per_magnetic_atom": -6.6}, {"order": "spins opposed in half of the Cr–Cr pairs at 3.02 Å, all at 3.56 Å and none at 5.21 Å", "energy_meV_per_magnetic_atom": -6.0}, {"order": "spins opposed in all of the Cr–Cr pairs at 3.02 Å, all at 3.56 Å and none at 5.21 Å", "energy_meV_per_magnetic_atom": -5.0}, {"order": "parallel spins", "energy_meV_per_magnetic_atom": 0}]}, "ground_state": {"method": "r²SCAN+U", "program": "dft", "energy_above_hull_meV_per_atom": 0}, "notes_on_the_results": {"notes": ["By their coarse meshes of k-points, the list's energies can be several meV off.", "In a separate calculation of its elastic constants at 0 K, a strain lowered the structure's energy, so it came out mechanically unstable. These values are for it undistorted.", "Spins are opposed in all of the Cr–Cr pairs at 3.00 Å and in none at 3.02 Å.", "This is the lowest state found from 29 collinear starts. The list's distances and energies, per Cr, are from rougher runs with fewer k-points, on the structure relaxed from parallel spins. With the two compared states relaxed and with the full k-points, this state lies 10.3 meV per Cr below parallel spins. In rougher runs, whose k-points may differ, another magnetic order lies only 2.0 meV per Cr above the one that is given, and has a gap in r²SCAN+U that is about 0.4 eV narrower. The list leaves out further states, from −5.6 up."]}}